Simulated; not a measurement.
{"formula": "Ni2Ta9S6", "space_group": "P-62m", "property": "electric field gradients and quadrupole couplings", "method": {"name": "r²SCAN", "program": "dft", "known_error": "In our tests on 74 crystals, 83 quadrupole couplings of various elements lay typically 10% from the measured ones, and within 25% four times in five, though small ones can be far off."}, "notes": ["The gradients are for atoms at rest. Vzz is the tensor's principal value of largest size. A coupling is the size of eQVzz/h, for the isotope's tabulated quadrupole moment Q (Stone, IAEA, INDC(NDS)-0833, 2021). A site's number counts its element's sites in the structure's order.", "Spin–orbit coupling is left out, which can move the gradients at and beside Ta. In our tests it moved some heavy elements' by next to nothing, and Bi's in Bi₂Se₃ by over half."], "caution": "Some of these results are doubtful; see the notes after them.", "values": {"sites": {"Ni": {"Vzz_1e21_V_per_m2": null}, "Ta1": {"Vzz_1e21_V_per_m2": -11.0, "asymmetry": 0.27, "isotope": "181Ta", "quadrupole_coupling_size_MHz": 843, "highest_NQR_line_MHz": 179}, "Ta2": {"Vzz_1e21_V_per_m2": -13.2, "asymmetry": 0.06, "isotope": "181Ta", "quadrupole_coupling_size_MHz": 1009, "highest_NQR_line_MHz": 216}, "S1": {"Vzz_1e21_V_per_m2": 1.48, "asymmetry": 0.14, "Vzz_axis": "along c", "isotope": "33S", "quadrupole_coupling_size_MHz": 2.48, "highest_NQR_line_MHz": 1.25}, "S2": {"Vzz_1e21_V_per_m2": 2.22, "asymmetry": 0.45, "Vzz_axis": "along c", "isotope": "33S", "quadrupole_coupling_size_MHz": 3.73, "highest_NQR_line_MHz": 1.92}}}, "structure": {"cell": {"a": 10.145, "c": 3.387}, "sites": [["Ni", "2c", "1/3", "2/3", 0], ["Ta", "3f", 0.4538, 0, 0], ["Ta", "6k", 0.199, 0.737, 0.5], ["S", "3f", 0.7037, 0, 0], ["S", "3g", 0.2712, 0, 0.5]], "relaxed_in": "r²SCAN", "starting_structure": "a calculated one from the Materials Project"}, "ground_state": {"method": "r²SCAN", "program": "dft", "energy_above_hull_meV_per_atom": 0, "magnetic_order": "none"}, "notes_on_the_results": {"notes": ["In 10²¹ V/m², Vzz comes out as +0.06 (asymmetry 0.00) at Ni. That isn't given as a value, since it changes much with the k-points.", "By Löwdin's projections, S1's p orbital along the axis of Vzz holds 1.48 electrons, and the two across it 1.50 each on average; S2's p orbital along the axis of Vzz holds 1.46 electrons, and the two across it 1.51 each on average. These counts move charge from anions to cations, so they compare only between sites with like neighbours, and to about 0.03 electron. In our tests an imbalance of under 0.2 electron followed the gradient poorly.", "At Ta1 and Ta2, a coarser mesh of k-points may change the gradient by up to a quarter, or by 0.04 × 10²¹ V/m² where it is small."]}, "run_times": {"this_property": ["r²SCAN single point with electric field gradients (17 atoms, 931 k-points): 22 s on 16 vCPUs (AMD EPYC).", "r²SCAN single point with electric field gradients (17 atoms, 375 k-points): 45 s on 4 vCPUs (AMD EPYC).", "r²SCAN single point (17 atoms, 375 k-points): 74 s on 4 vCPUs (AMD EPYC).", "Together these used 14 vCPU-minutes."]}}